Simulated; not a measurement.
{"material": "amorphous Si₇₃N₂₇ at 2.443 g/cm³", "nominal_atomic_percent": {"N": 27.0, "Si": 73.0}, "how_its_cells_were_made": "Learned potentials (NEPs) cooled 6 melts of about 100 atoms (starting temperature 3000 to 3400 K) at 5.4 to 21 K/ps, at the stated density. Of several coolings of each, the amorphous one of lowest energy was annealed by the learned potential PET-MAD. The amorphous ones were 6 from NEP89. VASP, in r²SCAN+rVV10 without spin, then relaxed each glass's atoms at 0 K. Springs hindered gas molecules from forming while it was hot. The density is an input. So fast a quench leaves far more dangling bonds than a real film has, and the composition may really crystallise or unmix.", "cell": "Number 2 of 6. One cell's values scatter about the glass's.", "atoms_in_the_cell": {"N": 28, "Si": 75}, "structure": {"method": "A learned potential's quench, last relaxed in r²SCAN+rVV10 by our DFT code.", "cubic_cell_side_angstrom": 11.931, "positions_angstrom": {"N": [[10.31, 2.91, 2.41], [2.22, 8.62, 6.67], [0.82, 0.88, 0.58], [11.48, 9.06, 6.14], [1.21, 0.95, 9.55], [0.48, 8.61, 8.87], [5.49, 11.18, 7.96], [11.47, 11.02, 8.08], [1.44, 11.02, 4.95], [9.7, 9.66, 9.81], [4.05, 1.17, 9.4], [0.33, 10.29, 1.82], [6.27, 1.86, 7.92], [10.43, 11.62, 5.57], [10.18, 0.14, 1.62], [7.5, 0.05, 5.93], [11.23, 8.41, 11.79], [2.0, 9.0, 0.59], [8.08, 11.8, 8.64], [8.77, 1.26, 3.92], [0.7, 1.16, 6.54], [0.11, 10.72, 10.85], [0.27, 6.22, 10.1], [3.75, 10.23, 5.03], [11.4, 5.6, 0.7], [2.52, 11.31, 7.62], [8.97, 9.61, 7.16], [11.77, 0.81, 3.48]], "Si": [[0.44, 9.64, 0.21], [6.8, 0.27, 7.5], [7.2, 11.84, 0.25], [5.07, 10.85, 0.6], [0.96, 0.17, 7.97], [11.14, 6.76, 11.32], [4.26, 10.0, 10.41], [7.89, 4.36, 6.16], [8.88, 8.02, 4.15], [5.21, 6.64, 9.42], [11.0, 4.2, 3.4], [9.6, 3.1, 0.78], [11.91, 0.01, 1.89], [3.92, 11.52, 8.67], [9.95, 1.79, 10.65], [4.9, 7.07, 11.76], [9.04, 6.18, 7.2], [8.14, 8.17, 6.45], [2.95, 8.27, 11.28], [7.49, 4.44, 3.88], [3.09, 6.03, 8.5], [10.51, 10.34, 6.72], [9.49, 5.45, 0.96], [9.03, 10.78, 1.2], [2.62, 1.95, 10.03], [5.3, 9.44, 5.09], [10.07, 3.48, 9.0], [11.84, 3.85, 0.03], [11.32, 6.15, 6.43], [3.81, 0.42, 2.1], [1.62, 2.69, 6.45], [9.05, 0.79, 5.58], [8.39, 10.08, 8.73], [9.66, 2.86, 6.68], [4.99, 7.69, 3.44], [5.88, 3.4, 11.39], [7.36, 2.21, 3.27], [0.16, 4.51, 9.7], [0.61, 5.43, 2.12], [4.69, 4.97, 0.85], [0.61, 8.18, 7.19], [5.29, 1.2, 3.85], [5.78, 8.74, 1.51], [0.16, 0.53, 10.9], [9.59, 9.02, 11.44], [5.97, 9.6, 8.76], [2.55, 4.07, 1.66], [11.11, 7.9, 4.85], [5.71, 8.11, 6.98], [8.53, 5.27, 9.28], [6.67, 11.22, 4.52], [2.34, 1.83, 0.64], [10.15, 1.3, 2.94], [7.78, 9.7, 2.85], [7.83, 0.73, 10.15], [6.29, 4.63, 9.33], [7.36, 2.19, 0.89], [9.21, 5.81, 3.23], [2.74, 10.8, 3.73], [3.0, 6.62, 4.32], [4.02, 2.76, 5.52], [2.12, 3.82, 8.61], [2.47, 10.28, 6.19], [1.72, 9.28, 2.29], [3.42, 7.3, 6.54], [3.58, 4.37, 3.85], [5.54, 5.38, 3.07], [11.42, 9.93, 9.42], [5.68, 1.8, 9.61], [5.94, 3.41, 7.21], [0.98, 7.39, 3.4], [11.6, 3.91, 5.66], [1.49, 7.36, 9.65], [8.79, 6.74, 11.12], [0.15, 0.22, 5.09]]}}, "density": {"method": "It's an input.", "g_per_cm3": 2.44}, "pressure": {"method": "The static pressure at that density, in r²SCAN+rVV10 by our DFT code.", "known_error": "It was within 1.5 GPa of VASP's in 19 films. It depends on the quench, and isn't a prediction of a deposited film's stress.", "gpa": -3.1}, "thermal_conductivity": {"method": "Calculated by the harmonic theory of Allen and Feldman, in r²SCAN+rVV10 without spin, by our plane-wave PAW DFT code. That relaxed the cell's atoms again at its volume, to 0.003 eV/Å, and found its force constants by perturbation theory, at 500 eV and the k-point (¼, ¼, ¼). They were interpolated to 4×4×4 wavevectors. The long-ranged forces of the Born charges are left out in this cell, where the filled and empty levels at that k-point, which may be a defect's, lie within 0.5 eV, and the levels there are smeared by 0.05 eV. A mode's diffusivity sums its couplings to the others by the heat flux, and we gave that sum's delta function a Gaussian's standard deviation of 1.3 meV, which is four spacings of the lower half of the modes. The modes have Bose–Einstein statistics, and the structure is frozen at every temperature. Anharmonicity, the long free paths of sound waves, any electrons' heat and a film's interfaces are left out.", "known_error": "It failed its check, and can read far too low. For 17 films of silicon nitride, silicon and carbon at room temperature, it gave a median 0.7 of the measured value, and 0.4 to 1.0 for eight in ten. It told them apart no better than one constant does. Hydrogenated silicon came out at a third of the measured value, and a bulk diamond-like carbon at under a tenth. Three carbon films read 0.8 to 1.5 at room temperature, and 0.4 to 0.9 at 100 K.", "cautions": ["Some of these results are doubtful; see the notes after them."], "at_300_k_w_per_m_k": 0.868, "along_x_y_and_z_at_300_k_w_per_m_k": [0.817, 0.849, 0.94], "by_temperature_w_per_m_k": {"100 K": 0.459, "150 K": 0.642, "200 K": 0.754, "250 K": 0.823, "300 K": 0.868, "400 K": 0.92, "500 K": 0.948, "600 K": 0.963}, "notes_on_the_results": {"cautions": ["In this cell, halving or doubling the Gaussian changes the value at 100 K by 18%."]}}, "run_times": ["r²SCAN+rVV10 relaxation, perturbation theory and Allen–Feldman sums in our DFT code (103 atoms): 648 s on 16 vCPUs (AMD EPYC)."]}